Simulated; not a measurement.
{"formula": "CsPb2TiCl8", "space_group": "P-1", "property": "refractive index and optical absorption", "method": {"name": "r²SCAN+U+rVV10 by independent particles, moved to HSE06's gap, without excitons, local fields, phonons or spin–orbit coupling", "program": "dft", "known_error": "We have no test on magnets, and in our tests on 54 other crystals with direct gaps over 1.2 eV, it missed the refractive index measured below the gap by 3% on average."}, "notes": ["In a magnet one shift for all transitions is crude, and those within an ion's own shell, which colour many such crystals, are missing. If p, d or f levels of Pb form a band edge, spin–orbit coupling mixes them, which can brighten a weak or forbidden transition, though not one that parity forbids, and can shrink the spread between polarisations.", "The onsets share the error of HSE06's gap. In our tests on 44 magnetic insulators of 3d metals, HSE06 missed the measured gap, mostly an edge of absorption, by 0.7 eV on average, and was usually too wide.", "Coordinates of k are in the reciprocal axes of the conventional cell.", "The remaining notes are on the crystal's structure and ground state.", "In our tests on five chlorides and bromides, the gap in r²SCAN with a U was up to 1.5 eV too narrow.", "r²SCAN+U+rVV10 can choose the wrong magnetic order, or give one to a crystal that really has none.", "A U can give moments to a compound with one d electron that really has none, as it does the metal SrVO₃, and VO₂, whose ions really pair."], "caution": "The crystal's structure or ground state is in some doubt; see the notes after the results.", "structure": {"cell": {"a": 6.734, "b": 6.578, "c": 8.247, "alpha": 72.29, "beta": 90.92, "gamma": 91.74}, "sites": [["Cs", "1a", 0, 0, 0], ["Pb", "2i", 0.4622, 0.4586, 0.2658], ["Ti", "1g", 0, 0.5, 0.5], ["Cl", "2i", 0.0389, 0.421, 0.2274], ["Cl", "2i", 0.2532, 0.7786, 0.4071], ["Cl", "2i", 0.2499, 0.2417, 0.6261], ["Cl", "2i", 0.4743, 0.7734, 0.9604]], "relaxed_in": "r²SCAN+U+rVV10 (U = 1.4 eV on Ti)", "starting_structure": "a calculated one from the Alexandria database"}, "values": {"refractive_index_at_long_wavelengths": 1.91, "electronic_permittivity": 3.66, "refractive_index_at_589_nm": 1.96, "refractive_index_at_589_nm_by_polarisation": {"nearly perpendicular to the ac plane": 1.92, "at 33° from a": 1.98, "at 32° from c": 1.99}, "birefringence_at_long_wavelengths": 0.06, "birefringence_at_589_nm": 0.067, "abbe_number": null, "onset_of_direct_absorption_at_1_per_μm_eV": 4.09, "onset_above_band_gap_eV": 1.51, "onset_of_direct_absorption_at_10_per_μm_eV": 4.89, "direct_absorption_at_589_nm_per_μm": 0, "efficiency_of_an_ideal_solar_cell_0.5_μm_thick_by_direct_absorption_percent": 0.3}, "ground_state": {"method": "r²SCAN+U+rVV10", "program": "dft", "energy_above_hull_meV_per_atom": 40, "magnetic_order": "ferromagnetic", "kind_of_order_is_decided_in_this_method": false}, "notes_on_the_results": {"notes": ["Every transition is moved up by 0.90 eV, which makes the least direct gap 2.69 eV, as in HSE06. The band gap in HSE06 is 2.58 eV, and without phonons nothing is absorbed between the two.", "The transition across r²SCAN+U+rVV10's least direct gap, at the zone-boundary point k = (0, 0, 0.5), is forbidden or nearly so: its Kane energy 2|p|²/m is under 0.01 eV. The first transition at that point whose mean Kane energy is 1 eV or more lies 2.60 eV higher.", "Direct absorption that is under 1 per μm, but can still matter in a thick piece, begins at the least direct gap of 2.69 eV.", "Some polarisation reaches 1 per μm at 4.04 eV, and at 4.49 eV all of them do, a spread of 0.45 eV. The first polarisation lies at 24° from a and the last at 50° from b, 88° apart.", "Up to 10 eV, the mean ε₂, smoothed by 0.1 eV, has a peak of 7.5 at 7.1 eV.", "The mean index rises by 0.0391 from 656 to 486 nm, for an Abbe number of 24.7, which doesn't count, since the crystal absorbs at or near those wavelengths.", "Sunlight (AM1.5G) offers 5.2 mA/cm² above the band gap of 2.58 eV, of which a film 500 nm thick on a mirror, with no reflection at its front, absorbs 0.1 by direct transitions. With only the radiative loss of a perfect absorber with that gap, a film's efficiency would be 0.3%.", "The remaining notes are on the crystal's structure and ground state.", "The magnetic order is undecided, since the lowest states are too close to rank with confidence.", "The gap depends on the order: in r²SCAN+U+rVV10 and on the same k-points, another state, with opposed spins and no net moment, has a gap that is 0.06 eV wider."]}, "run_times": {"this_property": ["HSE06 single point with band energies (12 atoms, 24 k-points, bands at 4 k-points, spin-polarised): 29 s on 16 vCPUs (AMD EPYC).", "r²SCAN+U+rVV10 single point with independent-particle optics (12 atoms, 144 k-points, 72-point k-mesh for the optics, 120 bands, k·p interpolation between the k-points, spin-polarised): 1.7 min on 16 vCPUs (Intel Xeon).", "r²SCAN+U+rVV10 single point with independent-particle optics (12 atoms, 144 k-points, 1 k-point for the optics, 28 empty bands, spin-polarised): 3.1 min on 16 vCPUs (Intel Xeon).", "Together these used 86 vCPU-minutes."]}}